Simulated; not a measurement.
{"formula": "Sb2(HPO3)3", "space_group": "P-1", "property": "band gap", "method": {"name": "HSE06, without phonons or spin–orbit coupling, but for the values that name the coupling", "program": "dft"}, "notes": ["HSE06's band edges were sought on its k-mesh, at points where the ground state's bands lie at or near their edges, and where its own levels pointed to a narrower gap. So a place that symmetry doesn't fix is usually taken from those bands, and is only rough.", "The change that spin–orbit coupling makes to the gap is from HSE06 made self-consistent with it.", "Coordinates of k are in the reciprocal axes of the conventional cell."], "structure": {"cell": {"a": 7.391, "b": 8.386, "c": 9.212, "alpha": 66.65, "beta": 80.17, "gamma": 67.88}, "sites": [["Sb", "2i", 0.002, 0.4983, 0.2289], ["Sb", "2i", 0.319, 0.845, 0.9145], ["H", "2i", 0.1642, 0.0146, 0.2726], ["H", "2i", 0.4278, 0.1618, 0.5131], ["H", "2i", 0.494, 0.488, 0.3883], ["P", "2i", 0.2312, 0.2203, 0.5591], ["P", "2i", 0.2436, 0.1158, 0.1347], ["P", "2i", 0.4428, 0.5037, 0.7655], ["O", "2i", 0.1131, 0.2652, 0.4151], ["O", "2i", 0.1308, 0.3223, 0.0935], ["O", "2i", 0.1881, 0.0609, 0.6946], ["O", "2i", 0.1934, 0.393, 0.5945], ["O", "2i", 0.2186, 0.0664, -0.0015], ["O", "2i", 0.2163, 0.5902, 0.7634], ["O", "2i", 0.457, 0.061, 0.1762], ["O", "2i", 0.4775, 0.3772, 0.1935], ["O", "2i", 0.4901, 0.7, 0.1289]], "relaxed_in": "r²SCAN", "starting_structure": "a measured one from the Crystallography Open Database"}, "values": {"band_gap_eV": 5.22, "gap_type": "indirect", "valence_top_at": "zone-boundary point k = (0.5, 0, 0)", "conduction_bottom_at": "near k = (0.5, 0.6, 0.42)", "least_direct_gap_eV": 5.33, "least_direct_gap_at": "near k = (0.47, 0.12, 0.3)", "band_gap_with_spin_orbit_eV": 5.18, "least_direct_gap_with_spin_orbit_eV": 5.28}, "ground_state": {"method": "r²SCAN", "program": "dft", "energy_above_hull_meV_per_atom": 48, "band_gap_eV": 4.45, "band_gap_with_spin_orbit_eV": 4.41, "magnetic_order": "none"}, "notes_on_the_results": {"on_the_method": {"known_error": "In our tests on crystals other than halides to which it gave 4 to 6 eV, HSE06 missed 14 measured band gaps by 0.4 eV on average, nearly always too narrow, and 28 edges of absorption by as much, either way."}}, "run_times": {"this_property": ["HSE06 single point with band energies, 2 runs (34 atoms): 27 s (8 k-points, bands at 2 k-points) and 52 s (18 k-points, bands at 8 k-points) on 16 vCPUs (AMD EPYC).", "HSE06+SOC single point with band energies (34 atoms, 8 k-points, bands at 2 k-points): 1.9 min on 32 vCPUs (AMD EPYC).", "Together these used 83 vCPU-minutes."]}}